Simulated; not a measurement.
{"about": "The threshold displacement energy is the least kinetic energy that one atom of a crystal has to be given for a defect to be left behind. It decides which ions and electrons damage the crystal in plasma etching, ion implantation and electron microscopy, and it depends strongly on the direction of the kick.", "case": "C, bonded to 4 Si, in SiC (4H structure), kicked in one direction (random direction 2, along [0.45 0.55 −1 0.12], 26° from pointing at a bonded neighbour)", "series": ["Displacing C, bonded to 4 Si, in SiC (4H structure), as the kick's direction (indexed in hexagonal axes) changes", "Displacing an atom X, bonded to 4 A, in crystals AX of the 4H structure, with the kick's direction fixed (random direction 2, along [0.45 0.55 −1 0.12], 26° from pointing at a bonded neighbour), as the crystal changes"], "method": "Born–Oppenheimer molecular dynamics in r²SCAN, in VASP (plane waves to 400 eV, the PAW files Si_GW, C_GW_new, the Γ point alone, no spin, and Gaussian smearing of 0.1 eV), in a cell of 192 atoms at the lattice constants of r²SCAN. One atom of the relaxed crystal is given the kick, and our own velocity Verlet integrator moves the atoms on VASP's forces. Friction on the half of the atoms that lie farthest from the kick stands in for the rest of the crystal. A trajectory ends once every atom is back on a site of its own element, though not necessarily its first one, or once the damage has stopped changing. What is left is then relaxed, and counts as damage if an atom is still out of place and the cell lies over 0.5 eV above the perfect one. The kick is raised in strides of 20%, or more while no atom gets far, and the first stride that leaves damage is halved. Where an atom first went over 1.8 bonds and came back, at under two thirds of the threshold, the kicks 9.5% on either side are tried too. Of this element's two sites, the struck one is that with an atom of the other element 3.15 Å away along c.", "limits": "The nuclei are classical and start at rest, with no thermal or zero-point motion, which would blur the threshold. The electrons stay in their lowest state without spin, so excited states and doping play no part. The cell as a whole is neutral, though a vacancy and an interstitial in it can take opposite charges. Damage counts as lasting if it's still there at the end, however small the barrier to its healing, so much of it may not survive at room temperature. A stronger kick doesn't always leave more damage, and a narrow window of damage can be missed between the kicks that were tried, or below them.", "tests_of_the_method": "The cell's size, the friction and the rules for ending a trajectory were tested without DFT, on 180 thresholds in eight classical models of Si, diamond, SiC, GaN, CdTe, quartz and MgO, against longer runs in cells of about 4,000 atoms with no friction, and with the damage relaxed in both. Of the thresholds for any damage, 60% were the same and 86% within 20%, but 8% differed by over a factor of 1.5, and those for a vacancy and an interstitial did about as well. In the same models a search in steps of 9.5% found a lower window of damage in a tenth of the cases, a median 30% lower. The PAW files' errors at short range are from two free atoms' energy in r²SCAN, in VASP at 400 eV, less that with all electrons, in PySCF. Of 24 relaxed vacancy–interstitial pairs that were drawn at random (in Al2O3, AlN, GaAs, Ge, MgO, Si3N4, SiC, SiGe, SiO2), and run for 0.5 ps at about 250 K, 24 lasted. ", "lab_check": "In tetrahedral semiconductors this method passed its check against measurements. It sets r²SCAN's least threshold for a vacancy and an interstitial, over 10 to 16 directions, against one study's least threshold for each atom, as measured by irradiation with electrons: Si in Si, 10.4 against 12.9 eV (−19%, Loferski and Rappaport, Phys. Rev. 111, 432 (1958)); Ge in Ge, 9.52 against 14.5 eV (−34%, Loferski and Rappaport, Phys. Rev. 111, 432 (1958)); C in diamond, 31.1 against 35 eV (−11%, Phys. Rev. B 14, 3690 (1976)); C in SiC (3C), 18 against 21 eV (−14%, Limoge, C. R. Physique 9, 370 (2008)); As in GaAs, 10.4 against 10 eV (+4%, Barry et al., IEEE Trans. Nucl. Sci. 37, 1726 (1990)); P in InP, 10.4 against 8 eV (+30%, Massarani and Bourgoin, Phys. Rev. B 34, 2470 (1986)); Ga in GaN, 23.7 against 19 eV (+25%, IEEE Trans. Nucl. Sci. (2002)). The median error is 19%, against a pass mark of 25%. Of the 13 pairs whose measured values differ by a factor of 1.5 or more, 11 are in the right order, against a mark of 80%, and the error in their log ratios is 32% of those ratios' size, against a mark of 50%. Our rule for an empty site was changed after InP's first results had been seen. That is 7 of the 14 atoms that were planned, and the rest were left out for their cost and their little use in chips. Indium in InP wasn't among them, as its two measurements disagree (3 to 4 eV, and 6.7), but our 10.4 eV is at least 55% over both, and with 6.7 the pairs' order would just miss its mark. Our damage may be among any element and has to last only a picosecond or less, whereas a measurement is put down to one element, and sees only defects that last far longer.", "crystal_in_r²SCAN": {"name": "SiC (4H structure)", "axes_in_which_directions_are_indexed_Å": {"a": [3.077, 0.0, 0.0], "b": [-1.539, 2.665, 0.0], "c": [0.0, 0.0, 10.075]}, "volume_per_atom_Å³": 10.33, "masses_Da": {"Si": 28.08, "C": 12.01}, "shortest_distance_between_the_supercell's_images_Å": 13.7, "the_struck_atom's_bonds_Å": {"Si": [1.88, 1.89, 1.89, 1.89]}, "the_struck_atom's_Bader_charge": -2.74, "mean_Bader_charges": {"Si": 2.74, "C": -2.74}}, "direction": {"name": "random direction 2, along [0.45 0.55 −1 0.12], 26° from pointing at a bonded neighbour", "unit_vector": [0.432, 0.867, 0.249], "atoms_near_its_line": [{"element": "Si", "ahead_Å": 1.7, "aside_Å": 0.82}, {"element": "C", "ahead_Å": 2.98, "aside_Å": 0.79}, {"element": "Si", "ahead_Å": 4.67, "aside_Å": 0.82}]}, "threshold_displacement_energy_in_r²SCAN": {"for_any_lasting_damage": {"eV": 49.1, "between_eV": [46.9, 51.4]}, "for_a_vacancy_and_an_interstitial": {"eV": 49.1, "between_eV": [46.9, 51.4]}, "about": "Each is the middle of the two kicks that it lies between. The second needs an empty site: one that is left over when as many sites as possible are each given an atom of their own, within 0.8 of their shortest bond, or 0.65 for an atom of another element that has a nearer site. The second is usually sought up to three times the first, or 153 eV. The first also counts switched bonds and swapped atoms, if they cost over 0.5 eV. Either counts damage among any of the crystal's elements, and not only the struck one."}, "kicks_tried_in_r²SCAN": [{"kick_eV": 11.9, "outcome": "no damage: the crystal healed", "farthest_move_of_the_struck_atom_Å": 0.97, "most_kinetic_energy_of_another_atom_eV": 3.3, "fs": 56, "steps": 34, "drift_in_energy_as_percent_of_the_kick": 0.6}, {"kick_eV": 17.2, "outcome": "no damage: the crystal healed", "farthest_move_of_the_struck_atom_Å": 1.48, "most_kinetic_energy_of_another_atom_eV": 4.8, "fs": 132, "steps": 83, "drift_in_energy_as_percent_of_the_kick": -0.1}, {"kick_eV": 20.6, "outcome": "no damage: the crystal healed", "farthest_move_of_the_struck_atom_Å": 2.11, "most_kinetic_energy_of_another_atom_eV": 5.8, "fs": 268, "steps": 132, "drift_in_energy_as_percent_of_the_kick": 0.0}, {"kick_eV": 24.8, "outcome": "no damage: the crystal healed", "farthest_move_of_the_struck_atom_Å": 2.83, "most_kinetic_energy_of_another_atom_eV": 6.8, "fs": 249, "steps": 115, "drift_in_energy_as_percent_of_the_kick": 0.1}, {"kick_eV": 29.7, "outcome": "no damage: the crystal healed", "farthest_move_of_the_struck_atom_Å": 3.22, "most_kinetic_energy_of_another_atom_eV": 7.9, "fs": 221, "steps": 116, "drift_in_energy_as_percent_of_the_kick": 0.1}, {"kick_eV": 35.7, "outcome": "no damage: the crystal healed, after 2 C atoms had changed places", "farthest_move_of_the_struck_atom_Å": 3.66, "most_kinetic_energy_of_another_atom_eV": 9.2, "fs": 332, "steps": 164, "drift_in_energy_as_percent_of_the_kick": 0.0}, {"kick_eV": 42.8, "outcome": "no damage: the crystal healed, after 2 C atoms had changed places", "farthest_move_of_the_struck_atom_Å": 3.62, "most_kinetic_energy_of_another_atom_eV": 10.5, "fs": 268, "steps": 146, "drift_in_energy_as_percent_of_the_kick": -0.1}, {"kick_eV": 46.9, "outcome": "no damage: the crystal healed", "farthest_move_of_the_struck_atom_Å": 3.33, "most_kinetic_energy_of_another_atom_eV": 11.1, "fs": 263, "steps": 159, "drift_in_energy_as_percent_of_the_kick": -0.6}, {"kick_eV": 51.4, "outcome": "damage (empty sites: 1 C; atoms between sites or sharing one: 2 C and 1 Si)", "farthest_move_of_the_struck_atom_Å": 3.34, "most_kinetic_energy_of_another_atom_eV": 13.5, "stored_energy_eV": 9.23, "fs": 403, "steps": 199, "drift_in_energy_as_percent_of_the_kick": -0.5}], "course_of_the_weakest_damaging_kick_in_r²SCAN": {"kick_eV": 51.4, "columns": ["fs", "the struck atom's distance from its site, Å", "its kinetic energy, eV", "the cell's potential energy, eV"], "rows": [[2.35, 0.66, 42.67, 8.57], [3.16, 0.86, 34.62, 16.12], [4.93, 1.21, 24.55, 20.57], [7.04, 1.57, 28.97, 10.51], [10.71, 2.23, 22.22, 17.89], [15.98, 2.68, 7.99, 20.34], [23.72, 2.81, 4.22, 30.32], [36.68, 2.9, 0.84, 37.72], [54.31, 2.95, 0.9, 40.56], [81.62, 3.34, 0.1, 35.4], [122.4, 3.11, 0.38, 33.6], [181.43, 2.84, 0.81, 28.63], [271.04, 2.61, 0.23, 24.48]], "highest_potential_energy": {"eV": 41.66, "as_percent_of_the_kick": 81, "fs": 59.7, "the_struck_atom's_distance_from_its_site_Å": 3.0}, "most_kinetic_energy_of_another_atom": {"element": "Si", "eV": 13.48, "fs": 16.9}, "closest_approaches_Å": {"C–C": 1.23, "C–Si": 1.14, "Si–Si": 1.9}, "error_of_the_PAW_files_for_two_free_atoms_that_close_as_percent_of_the_kick": {"C–C": 0.1, "C–Si": 0.3}}, "what_it_leaves_in_r²SCAN": {"kick_eV": 51.4, "the_struck_atom_ends": "sharing a site of Si with an atom of Si, 2.5 Å from its start", "empty_sites": [{"element": "C", "from_the_struck_atom's_site_Å": 3.08}], "atoms_out_of_place": 3, "those_atoms": [{"atom": "the struck C (number 4)", "moved_Å": 2.48, "nearest_site": "Si", "from_that_site_Å": 1.44, "from_the_nearest_empty_site_or_its_periodic_image_Å": 1.58, "shares_that_site_with_number": 10, "neighbours_Å": [["C", 1.52], ["C", 1.63], ["Si", 1.76], ["Si", 2.09]]}, {"atom": "another C (number 20)", "moved_Å": 2.27, "nearest_site": "C", "from_that_site_Å": 0.97, "from_the_nearest_empty_site_or_its_periodic_image_Å": 2.27, "neighbours_Å": [["C", 1.52], ["Si", 1.79], ["Si", 1.87], ["Si", 1.94]]}, {"atom": "another Si (number 10)", "moved_Å": 0.64, "nearest_site": "Si", "from_that_site_Å": 0.64, "from_the_nearest_empty_site_or_its_periodic_image_Å": 1.6, "shares_that_site_with_number": 4, "neighbours_Å": [["C", 1.76], ["C", 1.87], ["C", 1.9], ["Si", 2.42]]}], "atoms_that_took_a_like_atom's_site": 0, "stored_energy_eV": 9.23, "stored_as_percent_of_the_kick": 18}, "energies_by_method": {"about": "Single points in VASP, without spin, on the r²SCAN structures from the kick of 51.4 eV, each less the perfect cell's energy in the same method. They show how far the methods agree on the energies behind the threshold, and aren't thresholds themselves.", "potential_energy_of_its_highest_frame": {"r²SCAN": {"eV": 41.66}, "PBEsol": {"eV": 37.9, "percent_over_r²SCAN": -9.0}, "RPBE": {"eV": 38.93, "percent_over_r²SCAN": -6.5}, "HSE06": {"eV": 41.95, "percent_over_r²SCAN": 0.7}, "with_other_settings": {"r²SCAN on four k-points": {"eV": 41.68, "percent_over_r²SCAN": 0.1}}, "the_methods_agree_on_its_sign": true}, "energy_stored_in_the_relaxed_damage": {"r²SCAN": {"eV": 9.23}, "PBEsol": {"eV": 8.26, "percent_over_r²SCAN": -10.6}, "RPBE": {"eV": 8.58, "percent_over_r²SCAN": -7.1}, "HSE06": {"eV": 8.98, "percent_over_r²SCAN": -2.7}, "with_other_settings": {"r²SCAN on four k-points": {"eV": 9.24, "percent_over_r²SCAN": 0.1}}, "the_methods_agree_on_its_sign": true}, "spin": "In r²SCAN, a start from parallel moments on the atoms around the damage finds no lower state with spin."}, "projectiles_from_r²SCAN's_threshold_for_any_damage": {"about": "The least energy with which each could hand a free atom of this element 49.1 eV, in one head-on collision. These aren't a real ion's thresholds: it loses energy on its way in and pushes on several atoms at once, but in a compound can hand on more by way of another element's atom.", "ions_eV": {"H": 172.0, "He": 65.5, "B": 49.2, "F": 51.7, "Ar": 69.1, "As": 103.0, "Xe": 160.0}, "electron_keV": 221.0}, "repeats": [{"method": "r²SCAN on four k-points", "about": "Its search began at the main one's two deciding kicks, and has the same steps of 9.5%, so a smaller change may not show. Even two runs of one kick with the same settings can end differently, as tiny differences grow, so a change needn't come from what was altered.", "threshold_for_any_lasting_damage_eV": 64.5, "percent_over_the_main_one": 31, "kicks_that_left_no_damage_eV": [46.9, 51.4, 61.6], "kicks_that_left_damage_eV": [67.5, 74.0]}], "doubts": ["Some of these results are doubtful; see the notes after them."], "structures": {"about": "Lengths are in Å, positions are Cartesian, and atoms are counted from 0.", "primitive_cell": {"symbols": ["Si", "Si", "Si", "Si", "C", "C", "C", "C"], "cell": [[3.0771, 0.0, 0.0], [-1.5386, 2.6649, 0.0], [0.0, 0.0, 10.075]], "positions": [[1.5386, 2.6649, 10.0748], [0.0, 0.0, 5.0373], [0.0, 1.7766, 2.519], [1.5386, 0.8883, 7.5565], [0.0, 0.0, 1.8881], [0.0, 0.0, 6.9256], [0.0, 1.7766, 4.4136], [1.5386, 0.8883, 9.4511]]}, "struck_atom_of_the_primitive_cell": 4, "supercell_in_primitive_vectors": [[-3, 0, 1], [3, 0, 1], [5, 4, 0]], "struck_atom_of_the_supercell": {"number": 4, "starts_at": [-6.155, 0.0, 11.963]}, "supercell_after_the_kick_of_51.4_eV": {"symbols": ["Si", "Si", "Si", "Si", "C", "C", "C", "C", "Si", "Si", "Si", "Si", "C", "C", "C", "C", "Si", "Si", "Si", "Si", "C", "C", "C", "C", "Si", "Si", "Si", "Si", "C", "C", "C", "C", "Si", "Si", "Si", "Si", "C", "C", "C", "C", "Si", "Si", "Si", "Si", "C", "C", "C", "C", "Si", "Si", "Si", "Si", "C", "C", "C", "C", "Si", "Si", "Si", "Si", "C", "C", "C", "C", "Si", "Si", "Si", "Si", "C", "C", "C", "C", "Si", "Si", "Si", "Si", "C", "C", "C", "C", "Si", "Si", "Si", "Si", "C", "C", "C", "C", "Si", "Si", "Si", "Si", "C", "C", "C", "C", "Si", "Si", "Si", "Si", "C", "C", "C", "C", "Si", "Si", "Si", "Si", "C", "C", "C", "C", "Si", "Si", "Si", "Si", "C", "C", "C", "C", "Si", "Si", "Si", "Si", "C", "C", "C", "C", "Si", "Si", "Si", "Si", "C", "C", "C", "C", "Si", "Si", "Si", "Si", "C", "C", "C", "C", "Si", "Si", "Si", "Si", "C", "C", "C", "C", "Si", "Si", "Si", "Si", "C", "C", "C", "C", "Si", "Si", "Si", "Si", "C", "C", "C", "C", "Si", "Si", "Si", "Si", "C", "C", "C", "C", "Si", "Si", "Si", "Si", "C", "C", "C", "C", "Si", "Si", "Si", "Si", "C", "C", "C", "C"], "cell": [[-9.2314, 0.0, 10.075], [9.2314, 0.0, 10.075], [9.2314, 10.6595, 0.0]], "positions": [[-4.62, 2.67, 20.15], [-6.17, -0.03, 15.15], [-6.64, 1.32, 12.73], [-4.62, 0.89, 17.64], [-4.03, 1.23, 11.66], [-6.15, -0.02, 17.02], [-6.2, 1.75, 14.51], [-4.62, 0.89, 19.53], [-1.54, 2.66, 20.15], [-3.09, 0.04, 15.08], [-3.25, 2.37, 12.75], [-1.54, 0.89, 17.63], [-3.08, -0.09, 11.74], [-3.08, 0.01, 16.98], [-3.1, 1.85, 14.54], [-1.54, 0.88, 19.52], [-3.07, 5.33, 20.15], [-4.66, 2.69, 15.15], [-4.49, 4.45, 12.7], [-3.08, 3.55, 17.64], [-5.37, 0.53, 11.73], [-4.64, 2.67, 17.03], [-4.63, 4.49, 14.58], [-3.08, 3.55, 19.53], [1.53, 2.67, 10.08], [-0.03, -0.01, 5.07], [-0.09, 1.78, 2.52], [1.54, 0.88, 7.56], [-0.13, 0.02, 1.88], [0.0, -0.01, 6.94], [-0.03, 1.77, 4.42], [1.55, 0.89, 9.45], [1.57, 2.62, 20.18], [-0.02, 0.01, 15.1], [-0.03, 1.8, 12.61], [1.55, 0.87, 17.63], [0.01, 0.03, 11.95], [-0.01, 0.0, 16.99], [-0.01, 1.79, 14.5], [1.57, 0.85, 19.54], [0.03, 5.3, 20.17], [-1.54, 2.7, 15.14], [-1.49, 4.53, 12.6], [0.02, 3.54, 17.65], [-1.56, 2.75, 11.98], [-1.53, 2.67, 17.02], [-1.53, 4.47, 14.5], [0.03, 3.52, 19.54], [-1.52, 7.97, 20.13], [-3.07, 5.35, 15.14], [-3.07, 7.14, 12.59], [-1.52, 6.2, 17.64], [-3.03, 5.4, 11.97], [-3.07, 5.33, 17.02], [-3.08, 7.11, 14.49], [-1.51, 6.19, 19.53], [4.79, 2.43, 20.07], [3.05, -0.01, 15.07], [3.05, 1.79, 12.59], [4.63, 0.85, 17.47], [3.06, 0.01, 11.96], [3.06, -0.02, 16.94], [3.07, 1.78, 14.48], [4.69, 0.78, 19.26], [3.13, 5.26, 20.18], [1.54, 2.67, 15.12], [1.55, 4.46, 12.6], [3.11, 3.51, 17.66], [1.51, 2.69, 11.97], [1.55, 2.66, 17.02], [1.54, 4.45, 14.5], [3.17, 3.44, 19.61], [1.56, 7.96, 20.15], [0.01, 5.34, 15.12], [0.02, 7.17, 12.6], [1.56, 6.19, 17.66], [0.04, 5.4, 11.96], [0.02, 5.32, 17.01], [0.0, 7.11, 14.49], [1.58, 6.16, 19.55], [0.01, 10.65, 20.14], [-1.53, 7.99, 15.1], [-1.6, 9.78, 12.58], [0.01, 8.87, 17.64], [-1.54, 8.02, 11.96], [-1.51, 7.97, 16.98], [-1.55, 9.76, 14.47], [0.02, 8.86, 19.53], [7.7, 2.66, 20.16], [6.15, -0.01, 15.07], [6.12, 1.78, 12.58], [7.7, 0.88, 17.61], [6.1, 0.0, 11.96], [6.19, -0.04, 16.93], [6.14, 1.78, 14.47], [7.71, 0.88, 19.5], [6.17, 5.32, 20.16], [4.61, 2.67, 15.08], [4.61, 4.46, 12.59], [6.16, 3.55, 17.62], [4.59, 2.68, 11.96], [4.63, 2.66, 16.96], [4.62, 4.45, 14.48], [6.18, 3.54, 19.52], [4.62, 7.98, 20.15], [3.08, 5.33, 15.13], [3.07, 7.14, 12.61], [4.63, 6.21, 17.64], [3.07, 5.36, 11.97], [3.1, 5.3, 17.03], [3.07, 7.11, 14.5], [4.63, 6.2, 19.54], [3.08, 10.65, 20.15], [1.53, 7.97, 15.15], [1.39, 9.9, 12.72], [3.08, 8.87, 17.65], [1.57, 8.11, 11.98], [1.55, 7.96, 17.03], [1.49, 9.74, 14.59], [3.09, 8.87, 19.54], [9.24, 5.35, 20.15], [7.67, 2.66, 15.11], [7.69, 4.45, 12.59], [9.22, 3.55, 17.64], [7.64, 2.68, 11.96], [7.69, 2.66, 16.99], [7.69, 4.44, 14.49], [9.23, 3.56, 19.53], [7.69, 8.0, 20.15], [6.15, 5.33, 15.11], [6.16, 7.12, 12.59], [7.69, 6.22, 17.63], [6.16, 5.34, 11.96], [6.16, 5.33, 17.0], [6.15, 7.11, 14.48], [7.7, 6.22, 19.52], [6.15, 10.66, 20.15], [4.62, 8.0, 15.11], [4.7, 9.73, 12.55], [6.15, 8.89, 17.62], [4.6, 7.98, 11.95], [4.62, 7.99, 17.0], [4.61, 9.78, 14.46], [6.15, 8.88, 19.52], [12.31, 5.34, 20.16], [10.74, 2.66, 15.13], [10.79, 4.4, 12.62], [12.29, 3.56, 17.65], [10.71, 2.62, 11.98], [10.76, 2.66, 17.01], [10.77, 4.44, 14.51], [12.3, 3.56, 19.54], [10.78, 8.04, 20.16], [9.23, 5.33, 15.11], [9.23, 7.11, 12.59], [10.76, 6.23, 17.64], [9.25, 5.32, 11.98], [9.23, 5.33, 17.0], [9.22, 7.11, 14.48], [10.78, 6.25, 19.54], [9.23, 10.65, 20.15], [7.68, 8.02, 15.09], [7.69, 9.84, 12.54], [9.23, 8.89, 17.63], [7.68, 8.02, 11.95], [7.69, 8.0, 16.99], [7.67, 9.8, 14.45], [9.23, 8.88, 19.52], [13.86, 7.98, 20.13], [12.29, 5.35, 15.14], [12.32, 7.07, 12.6], [13.85, 6.21, 17.63], [12.36, 5.25, 11.99], [12.29, 5.34, 17.02], [12.29, 7.11, 14.49], [13.85, 6.21, 19.53], [12.43, 10.7, 20.05], [10.76, 8.0, 15.1], [10.76, 9.77, 12.58], [12.31, 8.88, 17.61], [10.78, 7.97, 11.96], [10.77, 8.0, 17.0], [10.74, 9.77, 14.47], [12.33, 8.89, 19.53], [15.43, 10.56, 19.98], [13.84, 7.99, 15.1], [13.81, 9.77, 12.58], [15.4, 8.84, 17.57], [13.84, 7.99, 11.96], [13.84, 7.98, 16.98], [13.83, 9.77, 14.47], [15.42, 8.79, 19.44]]}}, "notes_on_the_results": {"doubts": ["At 51.4 eV no site would count as empty if an atom could fill one from 0.05 bonds farther, so the threshold for a vacancy may rest on our rule for an empty site.", "A repeat (r²SCAN on four k-points) gave 64.5 eV for any damage, and not 49.1."]}, "run_times": ["r²SCAN relaxation of the crystal's own cell in VASP (8 atoms): 116 s on 16 vCPUs (AMD EPYC).", "r²SCAN relaxation in VASP, 2 runs (192 atoms): 622 to 1,850 s each on 32 vCPUs (AMD EPYC).", "a leg of a r²SCAN trajectory in VASP, 50 runs (192 atoms): 450 to 7,837 s each on 32 vCPUs (AMD EPYC, Intel Xeon).", "r²SCAN relaxation after a trajectory, in VASP, 3 runs (192 atoms): 544 to 3,089 s each on 32 vCPUs (AMD EPYC, Intel Xeon).", "single points in VASP (r²SCAN, PBEsol, RPBE), 3 runs (192 atoms): 146 to 808 s each on 32 vCPUs (AMD EPYC, Intel Xeon).", "single point in VASP (r²SCAN), 4 runs (192 atoms): 221 to 726 s each on 32 vCPUs (AMD EPYC).", "single points in VASP (r²SCAN, HSE06), 3 runs (192 atoms): 1,062 to 2,238 s each on 32 vCPUs (AMD EPYC).", "r²SCAN single point in VASP, with Bader's charges by critic2 (192 atoms): 201 s on 32 vCPUs (AMD EPYC)."]}